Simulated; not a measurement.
{"formula": "Pd2RhSb", "space_group": "F-43m", "property": "Mössbauer parameters", "of": {"nucleus": "121Sb"}, "method": {"name": "r²SCAN", "program": "dft", "known_error": "In our tests its isomer shifts missed 16 measured ones by 0.5 mm/s on average, and its quadrupole couplings missed 83 measured ones of various elements, three of them Sb's, by 10% in the median."}, "notes": ["The parameters are for atoms at rest. Velocities are for the γ ray of 37.13 keV.", "The isomer shift is against InSb, from the density at the nucleus by a straight line that is fitted to the measured shifts of 16 sites. In our tests that line put InSb itself at +0.47 mm/s, and not at zero. How well it ranks similar crystals hasn't been tested.", "The values leave out spin–orbit coupling."], "structure": {"cell": {"a": 6.33}, "sites": [["Pd", "4a", 0, 0, 0], ["Pd", "4c", 0.25, 0.25, 0.25], ["Rh", "4b", 0.5, 0.5, 0.5], ["Sb", "4d", 0.75, 0.75, 0.75]], "relaxed_in": "r²SCAN", "starting_structure": "a calculated one from the Open Quantum Materials Database"}, "values": {"sites": {"Sb": {"isomer_shift_mm_per_s": 2.26, "quadrupole_coupling_mm_per_s": 0}}}, "ground_state": {"method": "r²SCAN", "program": "dft", "energy_above_hull_meV_per_atom": 78, "magnetic_order": "none"}, "notes_on_the_results": {"notes": ["By Löwdin's projections, Sb's valence shell holds 1.51 s and 3.26 p electrons. These counts move charge from anions to cations, so they compare only between sites with like neighbours, and to about 0.03 electron. In a few test crystals an s electron was worth about −19 mm/s of shift, and a p electron +1."]}, "run_times": {"this_property": ["r²SCAN single point with electric field gradients, 2 runs (4 atoms): 19 s (18×18×18 k-mesh) and 42 s (25×25×25 k-mesh) on 4 vCPUs (Intel Xeon).", "r²SCAN single point (4 atoms, 15×15×15 k-mesh): 19 s on 4 vCPUs (Intel Xeon).", "Together these used 5.3 vCPU-minutes."]}}